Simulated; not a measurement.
{"formula": "BaMgPd", "space_group": "Cmcm", "property": "Bader charges", "method": {"name": "r²SCAN+rVV10, with Bader's analysis of the density", "program": "our DFT code", "known_error": "In our tests on over 100 crystals, our DFT code's and VASP's mean charges of an element differed by 0.01 e in the median, and by about 0.3 e at most, in perchlorates, where our DFT code's match a calculation with all the electrons."}, "notes": ["A Bader charge is not an oxidation state: in a salt it's usually smaller, and in an alloy it also counts how the atoms share the space.", "Our own script averages the atoms' charges, and gives any maximum of the density on a bond between two like atoms of a non-metal or metalloid to those atoms.", "Electrons between the atoms, as in an electride, count as an atom's unless the density has a maximum there."], "caution": "The crystal's structure or ground state is in some doubt; see the notes after the results.", "structure": {"cell": {"a": 4.244, "b": 20.037, "c": 4.336}, "sites": [["Ba", "4c", 0, 0.0984, 0.25], ["Mg", "4c", 0, 0.7498, 0.25], ["Pd", "4c", 0, 0.3325, 0.25]], "relaxed_in": "r²SCAN+rVV10", "starting_structure": "a calculated one from the Alexandria database"}, "values": {"mean_charges_e": {"Ba": 1.02, "Mg": 1.42, "Pd": -2.44}, "mean_basin_volumes_Å3": {"Ba": 38.0, "Mg": 7.6, "Pd": 46.5}}, "ground_state": {"method": "r²SCAN+rVV10", "program": "our DFT code", "energy_above_hull_meV_per_atom": 51, "magnetic_order": "none"}, "notes_on_the_results": {"notes": ["The remaining notes are on the crystal's structure and ground state.", "Another structure of this formula, one from OQMD in space group P4/nmm, lies 48 meV per atom below the crystal."]}, "run_times": {"this_property": ["Our DFT code, r²SCAN+rVV10 single point with Bader charges (6 atoms, 560 k-points): 23 s on 4 vCPUs (AMD EPYC)."]}}